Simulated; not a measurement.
{"formula": "ZnBeTe2", "space_group": "P-4m2", "property": "infrared spectrum", "method": {"name": "r²SCAN+rVV10, from the harmonic vibrations at Γ and the Born charges, with the response to a field in r²SCAN", "program": "dft", "known_error": "In our tests of r²SCAN on 200 measured infrared and Raman lines of 41 crystals, half of the frequencies were within 1.6% and nine in ten within 7%, soft ones worst, but no intensity was compared with a measurement."}, "notes": ["By symmetry, the optical modes are A1, seen in Raman spectra alone; and 2B2 + 3E, seen in both Raman and infrared spectra.", "Only a few kinds of bond are examined in naming a mode's motion, so it may also stretch others.", "The lines are at their harmonic, transverse frequencies. Stability away from Γ wasn't calculated. Intensities are areas, averaged over directions and for a mole of the formula as it's written. A relative one has the largest as 100, and is null where symmetry forbids the line. Brackets give the direction of the field that is absorbed. Only the main shares of the kinetic energy are given.", "The values leave out spin–orbit coupling.", "The remaining notes are on the crystal's structure and ground state.", "The gap in r²SCAN+rVV10 is typically 20 to 30% too narrow, by our tests.", "With spin–orbit coupling a gap in r²SCAN+rVV10 is usually too narrow, so it needn't be nearer the real one than the gap without."], "values": {"infrared_active_lines": 5, "strongest_line_cm-1": 406, "its_intensity_km_per_mol": 674, "total_intensity_km_per_mol": 1098, "highest_polar_longitudinal_frequency_cm-1": 484, "lines": [{"frequency_cm-1": 76, "symmetry": "E (⊥ c)", "relative_intensity": 1, "raman_active": true, "kinetic_energy": "Te 75%, Zn 22%"}, {"frequency_cm-1": 154, "symmetry": "A1", "relative_intensity": null, "raman_active": true, "kinetic_energy": "Te 100%"}, {"frequency_cm-1": 187, "symmetry": "E (⊥ c)", "relative_intensity": 15, "raman_active": true, "kinetic_energy": "Zn 58%, Te 42%", "motion": "stretches Zn–Te"}, {"frequency_cm-1": 197, "symmetry": "B2 (∥ c)", "relative_intensity": 16, "raman_active": true, "kinetic_energy": "Zn 80%, Te 20%", "motion": "stretches Zn–Te"}, {"frequency_cm-1": 406, "symmetry": "E (⊥ c)", "relative_intensity": 100, "raman_active": true, "kinetic_energy": "Be 94%", "motion": "stretches Be–Te"}, {"frequency_cm-1": 469, "symmetry": "B2 (∥ c)", "relative_intensity": 31, "raman_active": true, "kinetic_energy": "Be 97%", "motion": "stretches Be–Te"}]}, "structure": {"cell": {"a": 4.132, "c": 5.899}, "sites": [["Zn", "1a", 0, 0, 0], ["Be", "1c", 0.5, 0.5, 0.5], ["Te", "2g", 0, 0.5, 0.2703]], "relaxed_in": "r²SCAN+rVV10", "starting_structure": "a calculated one, made by putting other elements into a structure from the Materials Project or the Crystallography Open Database and relaxing it with the learned potential PET-OMat"}, "ground_state": {"method": "r²SCAN+rVV10", "program": "dft", "energy_above_hull_meV_per_atom": 18, "magnetic_order": "none"}, "notes_on_the_results": {"notes": ["The Born charges, as means over directions and each element's atoms, are 1.91 for Zn, 1.56 for Be and −1.74 for Te."]}, "run_times": {"this_property": ["r²SCAN+rVV10 finite-difference Γ-point phonons with their ground state (4 atoms, 150 k-points): 27 s on 4 vCPUs (AMD EPYC 9R45).", "r²SCAN DFPT permittivity and Born charges with their ground state (4 atoms, 150 k-points, further k-points of its own for the field's response): 14 s on 4 vCPUs (AMD EPYC 9R45).", "Together these used 2.7 vCPU-minutes."]}}